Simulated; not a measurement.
{"film": "amorphous In–Ga oxide (In:Ga = 2:1)", "defect": "one H in an oxygen vacancy", "method": "Plane-wave PAW DFT in VASP 6.6.1, with the potentials In_d, Ga_d_GW, Zn, O and H, at 450 eV, in a periodic amorphous cell of about 72 metal atoms, made self-consistent at the one k-point (¼, ¼, ¼). Each run begins with a rough one in PBEsol, which in a charged cell gives a BRMIX warning, as it starts from neutral atoms. Every run is a single point at a structure that r²SCAN relaxed in our DFT code, in a cell that a learned potential had quenched. A defect's structure is a minimum from a search about one site. It needn't be the lowest there, nor its charge the stable one. The cell has one defect for about 100 O, and a uniform background cancels any charge. Its O are matched to the perfect film's by the least movement, which also names any vacant site, and a distance from the defect is from the nearest of that site and its H. r²SCAN and LAK are meta-GGAs, and HSE06 is a screened hybrid. A shift is a core electron's binding energy, as XPS sees it, less its element's mean in the perfect cell. An initial-state shift has no hole, and is that of the depth of r²SCAN's 1s level, for the metals too. A shift with the hole comes from the cost in total energy of taking an electron from one atom's O 1s, In 3d, Ga 2p or Zn 2p shell and out of the cell, while the valence electrons relax, without spin, and the atoms and the other core electrons are held. That cost less the 1s level's depth is set against its mean over eight O, or two atoms of that metal, drawn at random from the perfect cell, and the difference is added to the initial-state shift. A defect's cell is aligned with the perfect one on the levels of the half of the atoms that lie furthest from the defect. The atoms described are any hydroxyl's O, the nearest metal to any H on metal and, where electrons are trapped, the nearby metal or pair of metals whose spheres gain most s electrons in r²SCAN. Beside an H, those must also match the metals that hold the electrons in our DFT code. If that leaves no O or no metal, the most changed one is added, which is that within 4 Å whose 1s level the defect moves most, up or down. In, Ga and Zn count as bonded to O within 2.65, 2.35 and 2.5 Å, and to H within 2.45, 2.2 and 2.25, and H to O within 1.3.", "film's_making": "The film is modelled by 8 cubic, periodic and stoichiometric cells of 180 atoms, with no surface and no hydrogen of their own. A learned potential cooled each from a melt, at 10 K/ps from 1,900 to 700 K, at no pressure. r²SCAN relaxed the cells to zero pressure, though a cube keeps a shear stress of about 1 GPa, and aged them: it put a vacancy (neutral, and +2) or a proton at each O, or a hydride beside each metal atom, relaxed, undid that and relaxed again, and kept any form that was over 0.04 eV lower with no O–O or metal–metal bond. A wider search can still find lower ones. A sputtered or ALD film isn't made so, and its structure may differ.", "known_errors": "An initial-state shift can have the wrong sign beside a defect: in our first 450 or so defects, r²SCAN's hole added 0.4 to 1.0 eV at a hydroxyl, and took 0.3 to 1.0 eV from a metal with trapped electrons, 0.2 ± 0.1 from a hydride's metal and 0.1 ± 0.2 from an O beside a vacancy. Beside a charged defect that was alone, with no free carriers, the shifts would be roughly 0.2 eV higher for each positive charge and lower for each negative one, which can be 100% of them, and that isn't added. The few drawn atoms leave the zero of the shifts with a hole unsure by about 0.04 eV, or 8% of a shift of 0.5 eV. In five defects' cells, a cutoff of 600 eV or four k-points moved r²SCAN's shifts by at most 0.01 eV, or 2% of their mean size. Between gases, such shifts were within about 5% of those of PySCF with all electrons, though each metal had only two or three gases. No larger cell was tried, and no second code has repeated a film.", "lab_check": "Against hydroxyls' measured O 1s shifts in eight crystalline hydroxides and oxyhydroxides, r²SCAN's were 14% (0.16 eV) off on average, mostly too small, which passes our bar of 25%. LAK's and HSE06's were 12% off. In amorphous InGaZnO₄, ZnGa₂O₄ and ZnAl₂O₄, seven separations of O 1s from a metal's line, less the same in that metal's own oxide, were 92% (0.23 eV) off in r²SCAN, which misses that bar, though the sources themselves scatter by 0.1 to 0.3 eV. The shifts of metal–metal bonds in GaSe and InSe had the right sign and were 33% too small, but are too few for a test. No shift at a vacancy or a hydride was checked.", "series": "XPS shifts: single H atoms in oxygen vacancies in amorphous In–Ga oxide (In:Ga = 2:1)", "cell": {"name": "cell 5, site 170", "atoms_with_no_defect": "In48 Ga24 O108", "side_Å": 13.2, "film's_density_g/cm³": 6.44}, "charge": "+1", "hydrogen_is": "H on metal", "metals_about_the_vacant_site_in_the_perfect_film": "InGa2", "atoms_within_4_Å_of_the_defect_or_described_below,_by_their_numbers_in_this_cell,_xyz_in_Å": "the vacant site: 0.01 -0.33 -1.02; H 179: 0.00 0.00 0.00; In 9: 1.30 -1.14 -1.33; Ga 68: -1.44 -0.78 0.18; O 109: -0.72 -1.90 -1.25; O 113: 2.53 -0.07 0.16; O 129: -1.97 0.21 1.81; O 138: 0.82 -0.28 2.56; Ga 60: 2.07 0.87 1.70; O 95: -2.78 0.10 -0.82; O 81: -0.33 2.75 -0.70; O 91: 1.06 -0.67 -3.72; O 163: -0.83 1.75 -3.16; Ga 70: -0.61 0.19 -4.11; In 21: -2.14 1.98 -1.54; O 112: 2.26 1.75 -2.28; Ga 50: -1.65 -2.72 -2.64; O 88: -2.13 -2.25 1.30; O 142: 0.87 2.38 2.26; O 119: -1.75 -1.16 -3.85; O 103: 1.63 -3.36 -1.55; In 28: -0.66 1.19 3.26; O 149: 3.30 -0.98 -2.19; O 126: 2.14 -2.73 1.22; Ga 62: 1.48 -1.95 2.84; In 0: 0.74 3.21 -2.40; In 27: -0.55 3.71 1.07", "about_this_form": ["The film doesn't go back once this defect is undone, so its changes include a lasting rearrangement."], "atoms": [{"line": "O 1s of atom 126", "is": "the most changed O within 4 Å", "neighbours_(and_how_many_O_each_metal_has)": "Ga at 1.84 Å (4 O), Ga at 1.92 Å (4 O), In at 2.18 Å (5 O)", "from_the_defect_Å": 3.68, "in_the_perfect_film": "Ga at 1.87 Å (4 O), Ga at 1.94 Å (4 O), In at 2.29 Å (5 O), In at 2.42 Å (5 O)", "moved_from_there_Å": 0.13, "initial-state_shift_in_r²SCAN_eV": 0.3, "of_which_the_change_from_the_perfect_film_eV": -0.57, "shift_with_the_hole_eV": {"r²SCAN": 0.46, "LAK": 0.49, "HSE06": 0.47}}, {"line": "Ga 2p of atom 68", "is": "the nearest metal to an H on metal", "neighbours": "O at 1.89, 1.95, 1.97 and 1.98 Å; H at 1.65 Å; nearest metal Ga at 3.10 Å", "from_the_defect_Å": 1.65, "in_the_perfect_film": "O at 1.88, 1.89, 1.92, 1.97 and 2.10 Å; nearest metal Ga at 3.16 Å", "moved_from_there_Å": 0.13, "initial-state_shift_in_r²SCAN_eV": -0.12, "of_which_the_change_from_the_perfect_film_eV": -0.17, "shift_with_the_hole_eV": {"r²SCAN": -0.31, "LAK": -0.31, "HSE06": -0.34}}], "other_atoms_within_4_Å": {"columns": "the atom (and its neighbours), its distance from the defect in Å, its initial-state shift in r²SCAN, and the change in that from the perfect film, in eV", "rows": ["In 9 (5 O and 1 H, was 5 O) 1.55 0.74 0.36", "O 109 (InGa2) 1.75 -0.27 0.38", "O 113 (In2Ga) 2.54 -0.34 -0.17", "O 129 (In2Ga2) 2.69 -0.25 -0.13", "O 138 (InGa2) 2.71 -0.23 -0.49", "Ga 60 (5 O) 2.82 -0.10 -0.26", "O 95 (In2Ga, was In3Ga) 2.83 -0.14 -0.04", "O 81 (In3) 2.86 -0.48 -0.24", "O 91 (In3Ga, was In2Ga) 2.91 0.45 0.31", "O 163 (In3Ga, was In2Ga) 3.09 0.09 0.05", "Ga 70 (4 O) 3.19 0.02 0.13", "In 21 (5 O) 3.20 -0.35 -0.28", "O 112 (In3) 3.31 -0.21 -0.10", "Ga 50 (5 O) 3.33 -0.12 0.25", "O 88 (In2Ga2) 3.36 0.39 0.31", "O 142 (In3Ga) 3.39 0.05 -0.32", "O 119 (InGa2) 3.43 -0.46 0.05", "O 103 (In2Ga) 3.47 -0.02 -0.20", "In 28 (7 O, was 6 O) 3.53 -0.15 -0.05", "O 149 (In4) 3.55 0.34 -0.06", "Ga 62 (4 O) 3.75 -0.10 -0.36", "In 0 (6 O) 3.87 -0.27 -0.18", "In 27 (5 O) 3.89 -0.22 -0.16"]}, "initial-state_shifts_in_r²SCAN_of_the_cell's_107_O": {"mean_change_from_the_perfect_film_of_the_15_within_4_Å_eV": -0.08, "greatest_eV": {"here": 0.82, "at_the_same_sites_in_the_perfect_film": 0.93}, "number_over_+0.8_eV": {"here": 2, "at_the_same_sites_in_the_perfect_film": 5}}, "rough_addition_to_the_shifts_beside_the_defect_if_it_were_alone,_with_no_background_or_free_carriers,_as_a_point_charge_in_the_film's_calculated_static_permittivity_eV": 0.17, "mean_seconds_for_one_hole_on_16_vCPUs,_with_the_last_two_starting_from_r²SCAN's_orbitals": {"the start in PBEsol": 330, "r²SCAN": 443, "LAK": 676, "HSE06": 2320}, "run_times": ["r²SCAN ground state, with core levels and field gradients, in VASP, 2 runs (180 atoms): 613 to 672 s each on 16 vCPUs (AMD EPYC, Intel Xeon).", "single points with a core hole in r²SCAN, then LAK, then HSE06, in VASP, 2 runs (180 atoms): 3,673 to 3,867 s each on 16 vCPUs (AMD EPYC, Intel Xeon).", "LAK ground state, with core levels and field gradients, in VASP (180 atoms): 1,212 s on 16 vCPUs (AMD EPYC).", "HSE06 ground state, with core levels and field gradients, in VASP (180 atoms): 4,028 s on 16 vCPUs (AMD EPYC)."]}